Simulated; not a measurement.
{"formula": "MgB7", "space_group": "Imma", "property": "point defect", "of": {"defect": "Mg vacancy", "site": ["Mg", "4e", 0, 0.25, 0.6347]}, "method": {"name": "r²SCAN supercell at one k-point, searched from several starting structures in PBEsol, corrected for its size, and set against HSE06's band edges", "program": "VASP 6.6.1, with our DFT code for the band edges and the permittivity, and pydefect 0.10.1 for the correction", "known_error": "This sort of defect wasn't checked systematically, but donors' levels deeper than 0.1 eV were 0.4 eV from measured ones on average, and anion vacancies' 0.6 eV; formation energies were 0.5 eV off for Schottky and Frenkel pairs, nearly all in halides, and a like calculation of neutral oxygen vacancies was 0.8 eV off."}, "notes": ["Charges from +2 to −2 were calculated, in a supercell of 128 atoms whose images lie 10.1 Å apart. There, at one mean-value k-point, away from Γ, VASP relaxed twelve defect structures with PBEsol, and then, with r²SCAN, the best at each charge that the defect held. A relaxation stops, often at its first step in the second functional, once it is predicted to gain under 4 meV more in the first or 8 meV in the second, and that gain is counted. One that runs out of steps may have up to 50 meV left. The size correction (after Kumagai and Oba) uses a static permittivity of 12 to 63 by axis. Of two sites it is on the one that is lowest at a charge of 0, by 0.09 eV in PBEsol. Its other charges were started only there, and on another site its levels may differ.", "The remaining notes are on the crystal's structure and ground state.", "The gap in r²SCAN is typically 20 to 30% too narrow, by our tests."], "structure": {"cell": {"a": 5.957, "b": 10.437, "c": 8.1}, "sites": [["Mg", "4c", 0.25, 0.25, 0.25], ["Mg", "4e", 0, 0.25, 0.6347], ["B", "8h", 0, 0.0825, 0.1761], ["B", "8h", 0, 0.1411, 0.3843], ["B", "8h", 0, 0.1662, 0.9755], ["B", "16j", 0.1557, 0.0637, 0.8368], ["B", "16j", 0.2468, 0.078, 0.0447]], "relaxed_in": "r²SCAN", "starting_structure": "a measured one from the Crystallography Open Database"}, "values": {"host_band_gap_eV": 2.16, "stable_charges": [0, -1, -2], "transition_levels": [{"charges": "0/-1", "above_valence_band_eV": 0.7, "below_conduction_band_eV": 1.46}, {"charges": "-1/-2", "above_valence_band_eV": 1.07, "below_conduction_band_eV": 1.09}], "formation_energy_with_fermi_level_at_valence_band_top_eV": {"0": 1.2, "-1": 1.9, "-2": 2.97}, "formation_energy_with_fermi_level_in_mid_gap_eV": 0.81, "growth_for_these_energies": {"favours_the_defect": "most", "chemical_potentials_from_elements_at_0_K_eV": {"Mg": -1.19}, "in_equilibrium_with": ["solid Mg₂B₂₅ (structure by analogy)"]}, "opposite_growth": {"chemical_potentials_from_elements_at_0_K_eV": {"Mg": -0.33}, "in_equilibrium_with": ["solid MgB₄ from the Materials Project"], "adds_to_formation_energy_eV": 0.85}, "unpaired_electrons": {"0": 0, "-1": 1, "-2": 0}, "capture_of_a_carrier": {"charge_before": -1, "captures": "electron", "zero_phonon_line_eV": 1.09, "relaxation_energy_eV": 0.5, "mean_phonon_energy_meV": 58, "huang_rhys_factor": 8.6, "classical_barrier_to_nonradiative_capture_eV": 0.18, "emission_peak_if_radiative_eV": 0.59, "emission_width_at_300_K_eV": 0.45}}, "ground_state": {"method": "r²SCAN", "program": "our DFT code", "energy_above_hull_meV_per_atom": 0, "magnetic_order": "none"}, "notes_on_the_results": {"notes": ["Aligned by the mean electrostatic potential, HSE06's valence-band top lies 0.46 eV below r²SCAN's, and its conduction-band bottom 0.02 eV above r²SCAN's, whose gap is 1.68 eV with the supercell's settings. Unless it is said below, a deep level stays put while those edges move, so its depth changes by that edge's shift.", "At a charge of 0, its 14 nearest B (at first 2.33 to 2.84 Å away) move by up to 0.3 Å outwards. At a charge of −1, with one unpaired electron and 53% of the atoms' spin on two B, its 14 nearest B (at first 2.33 to 2.84 Å away) move about 0.05 Å outwards. At a charge of −2, its 14 nearest B (at first 2.33 to 2.84 Å away) move by under 0.05 Å on average.", "At a charge of −1 the defect can capture an electron from the conduction-band bottom, which frees 1.09 eV. The atoms then move, by 1.4 amu^½ Å in mass-weighted distance, and give 0.50 eV to phonons, so the emission peaks at 0.59 eV. Of that relaxation, 0.06 eV is the correction for the cell's size, mostly for the ions' polarisation beyond it. The motion and its forces are only those within the cell. By the forces that set off that motion, the phonons' mean energy is 58 meV, and so the Huang–Rhys factor is 8.6. That makes the band 0.40 eV wide at half its height in the cold, and 0.45 eV at 300 K. The two states' parabolas cross 0.18 eV up, which is the classical barrier to capture without light. Any error in HSE06's gap passes into these energies. Stiff modes rule the phonons' mean energy, so the Huang–Rhys factor is a lower bound. In our tests in GaN, this method's emission peaks were 0.15 to 0.9 eV too low.", "With the Fermi level less than 0.67 eV below the conduction-band bottom its energy is below zero, so it would form until it had pushed the Fermi level back."]}, "run_times": {"this_property": ["Our DFT code, r²SCAN single point (32 atoms, 45 k-points): 5 s on 4 vCPUs (AMD EPYC).", "Our DFT code, HSE06 single point with band energies (32 atoms, 45 k-points, bands at 7 k-points): 78 s on 16 vCPUs (AMD EPYC).", "Our DFT code, r²SCAN single point with band energies (32 atoms, 75 k-points, bands at 4 k-points): 11 s on 4 vCPUs (Intel Xeon).", "Our DFT code, r²SCAN DFPT Γ-point phonons, permittivity and Born charges with their ground state (32 atoms, 72 k-points, further k-points of its own for the field's response): 1.8 min on 16 vCPUs (AMD EPYC).", "Our DFT code, r²SCAN DFPT Γ-point phonons with their ground state (32 atoms, 256 k-points): 62 s on 16 vCPUs (AMD EPYC).", "pydefect, finite-size charge corrections, 13 runs: 2 to 3 s each on 4 vCPUs (AMD EPYC), summing to 33 s.", "Its runs, timed or not, include those on the perfect crystal, and any on an element, but not those behind its hull of competing phases."]}}